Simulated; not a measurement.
{"formula": "LaCu2Au", "space_group": "Cmcm", "property": "Mössbauer parameters", "of": {"nucleus": "197Au"}, "method": {"name": "r²SCAN", "program": "dft", "known_error": "Those of linear gold(I) were 11 to 38% too small, and those of square-planar gold(III) up to 1.9 mm/s off, most of all where the measured one is near zero."}, "notes": ["Spin–orbit coupling is left out, which can move the gradients at and beside Au. In our tests it moved some heavy elements' by next to nothing, and Bi's in Bi₂Se₃ by over half.", "The line was fitted to shifts from −1.47 to +2.45 mm/s, so one outside that range may be further off."], "structure": {"cell": {"a": 4.505, "b": 10.323, "c": 6.633}, "sites": [["La", "4c", 0, 0.0974, 0.25], ["Cu", "8f", 0, 0.387, 0.0656], ["Au", "4c", 0, 0.8014, 0.25]], "relaxed_in": "r²SCAN", "starting_structure": "a calculated one from the Alexandria database"}, "values": {"sites": {"Au": {"isomer_shift_mm_per_s": null, "quadrupole_splitting_mm_per_s": 2.28, "Vzz_1e21_V_per_m2": 21.5, "asymmetry": 0.01, "Vzz_axis": "along b"}}}, "ground_state": {"method": "r²SCAN", "program": "dft", "energy_above_hull_meV_per_atom": 63, "magnetic_order": "none"}, "notes_on_the_results": {"notes": ["The parameters are for atoms at rest. Velocities are for the γ ray of 77.3 keV. The splitting has the sign of eQVzz, for the ground level's tabulated quadrupole moment Q of +547 mb (Stone, IAEA, INDC(NDS)-0833, 2021).", "At Au the isomer shift comes out as +5.66 mm/s.", "By Löwdin's projections in the DFT code, Au's d orbitals hold 9.64 electrons, and dxy + dx²−y² − (dxz + dyz)/2 − dz² is +0.03, with z along the axis of Vzz. These counts move charge from anions to cations, so they compare only between sites with like neighbours, and to about 0.03 electron. A positive imbalance makes Vzz more positive, but uneven p orbitals, which aren't counted, often outweigh it.", "The isomer shift is against a source in Pt, from the density at the nucleus by a straight line that is fitted to the measured shifts of 12 sites. It misses those by nearly a fifth of their range, so the shift isn't given as a value."]}, "run_times": {"this_property": ["r²SCAN single point with electric field gradients (8 atoms, 2,560 k-points): 2.1 min on 4 vCPUs (Intel Xeon).", "r²SCAN single point with electric field gradients on a coarser k-mesh as a check (8 atoms, 1,344 k-points): 74 s on 4 vCPUs (Intel Xeon).", "r²SCAN single point (8 atoms, 576 k-points): 48 s on 4 vCPUs (Intel Xeon).", "Together these used 16 vCPU-minutes."]}}